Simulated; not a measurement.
{"formula": "Li3MnFe2(BO3)3", "space_group": "P1", "property": "relaxed structure and formation energy", "method": {"name": "r²SCAN+U (U = 1.7 eV on Mn and 2.5 eV on Fe)", "program": "dft", "known_error": "On oxides and halides with a U in our tests, it missed measured formation enthalpies by 0.03 eV per atom and volumes by 1% on average. Its competing phases and elements may have used any of our builds. Put on one zero, their energies agreed within 0.13 meV per atom in nine of ten, but about one magnetic run in fifty ended in another state."}, "notes": ["A learned potential took the relaxation's first steps, and DFT finished it. No distortion of lower symmetry was looked for, except any that an order of spins or orbitals brings, so the crystal may be unstable against one.", "The hull is built from a list of measured and predicted phases of these elements, in the same method. Most of those were relaxed by a learned potential and then loosely by DFT, which in a few left the potential's cell as it was.", "The energies of the metals with a U, and of O₂, F₂ and Cl₂, each have a shift that is fitted to measured formation enthalpies.", "A label such as Li1 counts that element's sites, in the structure's order.", "Its gap is called direct or indirect in the zone of the magnetic cell, which is twice as large as the crystal's primitive cell and folds its bands.", "In our tests on oxides, the gap in r²SCAN with a U missed measured ones by 0.5 eV on average, and was about as often too wide as too narrow.", "r²SCAN+U can choose the wrong magnetic order, or give one to a crystal that really has none.", "With a U, an order of the d orbitals can distort a crystal far more than it really does."], "caution": "Some of these results are doubtful; see the notes after them.", "values": {"formation_energy_eV_per_atom": -2.301, "energy_above_hull_meV_per_atom": 5, "band_gap_eV": 2.92, "gap_is_direct": false, "least_direct_gap_eV": 2.96, "density_g_per_cm3": 3.4, "volume_Å3_per_atom": 9.87, "magnetic_order": "antiferromagnetic", "kind_of_order_is_decided_in_this_method": true, "net_moment_μB_per_formula_unit": 0.0, "dimensions_of_bonding": 3, "is_polar": true, "nearest_neighbours_Å": {"B–O": 1.37, "Li–O": 1.93, "Fe–O": 2.01, "Mn–O": 2.06}, "neighbours": {"Li1, Li2 and Li3": "4 O at 1.93 to 1.98 Å [LiO₄ tetrahedron, angles 98 to 116°]", "Mn": "5 O (1 at 2.06, 2 at 2.15 and 2 at 2.16 Å) [MnO₅ square pyramid]", "Fe1 and Fe2": "5 O at 2.01 to 2.31 Å [FeO₅ square pyramid]", "B1, B2 and B3": "3 O at 1.37 to 1.39 Å", "O1, O2 and O8": "1 B at 1.38 Å, 1 Li at 1.96 to 1.98 Å and 2 Fe at 2.01 to 2.25 Å", "O3": "1 B at 1.39 Å, 2 Li at 1.95 Å and 1 Mn at 2.06 Å", "O4 and O5": "1 B at 1.38 Å, 2 Li at 1.94 to 1.97 Å and 1 Fe at 2.07 Å", "O6": "1 B at 1.38 Å, 1 Li at 1.93 Å and 2 Fe at 2.02 and 2.31 Å", "O7 and O9": "1 B at 1.37 to 1.38 Å, 1 Li at 1.96 to 1.97 Å and 2 Mn at 2.15 to 2.16 Å"}, "shortest_distances_of_other_pairs_Å": {"Li–Fe": 3.05, "Li–Mn": 3.1, "Li–Li": 3.12, "Mn–Mn": 3.12, "Fe–Fe": 3.12}, "lowest_mixture_of_other_formulas": [{"formula": "LiBO2", "space_group": "I-42d", "share_of_atoms": 0.593, "formation_energy_eV_per_atom": -2.636, "structure_is_from": "the Materials Project"}, {"formula": "MnFe2O4", "space_group": "Fd-3m", "share_of_atoms": 0.259, "formation_energy_eV_per_atom": -1.826}, {"formula": "LiMnBO3", "space_group": "P-6", "share_of_atoms": 0.111, "formation_energy_eV_per_atom": -2.437, "structure_is_from": "the Materials Project"}, {"formula": "Fe", "share_of_atoms": 0.037}], "energy_above_that_mixture_meV_per_atom": 5}, "structure": {"cell": {"a": 3.124, "b": 8.075, "c": 8.098, "alpha": 60.42, "beta": 89.68, "gamma": 88.67}, "sites": [["Li", "1a", 0, 0, 0], ["Li", "1a", 0.0078, 0.3162, 0.4279], ["Li", "1a", 0.973, 0.578, 0.742], ["Mn", "1a", 0.4862, 0.284, 0.0977], ["Fe", "1a", 0.4841, 0.6778, 0.3583], ["Fe", "1a", 0.5174, 0.9311, 0.7108], ["B", "1a", 0.4929, 0.2999, 0.7212], ["B", "1a", 0.9923, 0.9622, 0.3936], ["B", "1a", 0.9943, 0.6309, 0.0605], ["O", "1a", 0.0288, 0.7217, 0.166], ["O", "1a", 0.0626, 0.0452, 0.505], ["O", "1a", 0.4812, 0.4126, 0.8062], ["O", "1a", 0.4922, 0.1038, 0.8335], ["O", "1a", 0.5051, 0.3842, 0.5261], ["O", "1a", 0.913, 0.7697, 0.4789], ["O", "1a", 0.9775, 0.4363, 0.1491], ["O", "1a", 0.9773, 0.7378, 0.865], ["O", "1a", 0.999, 0.0714, 0.1988]], "relaxed_in": "r²SCAN+U (U = 1.7 eV on Mn and 2.5 eV on Fe)", "before_relaxation": {"source": "a calculated one from the Materials Project", "space_group": "Pm", "cell": {"a": 8.224, "b": 3.158, "c": 8.237, "beta": 119.78}, "sites": [["Li", "1a", 0, 0, 0], ["Li", "1a", 0.2679, 0, 0.5864], ["Li", "1a", 0.5847, 0, 0.3167], ["Mn", "1b", 0.9099, 0.5, 0.2884], ["Fe", "1b", 0.2914, 0.5, 0.9407], ["Fe", "1b", 0.6433, 0.5, 0.6686], ["B", "1a", 0.6142, 0, 0.9646], ["B", "1a", 0.9502, 0, 0.6367], ["B", "1b", 0.2858, 0.5, 0.3034], ["O", "1a", 0.1448, 0, 0.7446], ["O", "1a", 0.5009, 0, 0.0463], ["O", "1a", 0.5354, 0, 0.7711], ["O", "1a", 0.8091, 0, 0.0782], ["O", "1a", 0.8417, 0, 0.7229], ["O", "1a", 0.8642, 0, 0.4431], ["O", "1b", 0.1751, 0.5, 0.1087], ["O", "1b", 0.2033, 0.5, 0.4149], ["O", "1b", 0.4806, 0.5, 0.3855]]}}, "notes_on_the_results": {"notes": ["The crystal's relaxation began in space group Pm with 18 atoms in the primitive cell, and didn't keep that symmetry.", "Through its 4 O, each Li shares corners with 2 Li (Li–O–Li 106°), 2 Mn, 4 Fe and 4 B. Through its 5 O, Mn shares edges with 2 Mn, and corners with 6 Li and 5 B. Through its 5 O, each Fe shares edges with 2 Fe, and corners with 6 Li and 5 B. Through its 3 O, B1 shares corners with 6 Li, 1 Mn and 2 Fe. Through their 3 O, B2 and B3 each share corners with 3 Li, 2 Mn and 4 Fe.", "The formation energy is relative to bcc Li, Mn's fitted energy, Fe's fitted energy, α-rhombohedral B and O₂'s fitted energy.", "Another structure of this formula, one from the Materials Project in space group Cm, lies 2 meV per atom above the crystal, which counts as a tie, and has nearly the same volume.", "The lowest calculated mixture of competing phases rests on the fitted energy of Fe, with which that metal's compounds are usually off by 0.1 eV for each of its atoms, and seldom by over 0.3. Alloys and other metal-rich compounds of Fe are left out in r²SCAN+U, and one of them might lower the mixture.", "Occupations of the d shells' natural orbitals, out of 1 for each spin, with U = 2.5 eV on Fe and 1.7 eV on Mn: Mn, majority 1.00 × 3, 0.99 × 2 and minority 0.09, 0.08, 0.04, 0.03 × 2; Fe2, majority 1.00 × 3, 0.99 × 2 and minority 0.99, 0.12, 0.07, 0.04, 0.03; Fe1, majority 1.00 × 3, 0.99 × 2 and minority 0.99, 0.12, 0.06, 0.05, 0.03.", "The electrons with a U may settle in several states, and this is the lowest that a search found in this cell. The orbitals with a U have less symmetry than the starting structure, and the atoms were free to follow."]}, "run_times": {"relaxation_and_ground_state": ["The learned potential PET-OMat, first guess at the structure, which DFT may not use (18 atoms): 9 s on 4 vCPUs (AMD EPYC).", "r²SCAN+U single point, 2 runs (18 atoms, 60 k-points, spin-polarised): 60 to 63 s each on 4 vCPUs (Intel Xeon).", "r²SCAN+U single point, 48 runs (spin-polarised): from 14 s (18 atoms, 60 k-points, light settings) to 90 s (36 atoms, 120 k-points) on 16 vCPUs (Intel Xeon), summing to 23 min.", "r²SCAN+U search for the lowest filling of the orbitals, 3 runs (spin-polarised, light settings): from 82 s (18 atoms, 20 k-points) to 4.9 min (18 atoms, 15 k-points) on 4 vCPUs (Intel Xeon), summing to 11 min.", "r²SCAN+U relaxation, 4 runs (spin-polarised): from 20 s (18 atoms, 60 k-points, 3 steps) to 3.0 min (36 atoms, 120 k-points, 5 steps) on 16 vCPUs (Intel Xeon), summing to 6.8 min.", "r²SCAN+U single point with band energies, 2 runs (36 atoms, 120 k-points, spin-polarised): 76 s (bands at 29 k-points) and 1.7 min (bands at 113 k-points) on 16 vCPUs (Intel Xeon).", "Together these used 9.6 vCPU-hours."]}}